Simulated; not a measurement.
{"formula": "LaAlH6", "space_group": "R-3m", "property": "orbital make-up of the electronic states", "method": {"name": "r²SCAN, with Löwdin's projections of the states", "program": "our DFT code", "known_error": "In our tests on 61 crystals, our DFT code and VASP agreed within 0.05 eV on a centre and 1 point on a share nine times in ten, but another choice of orbitals often changes a share by 10 to 60% of itself, and typically moves a centre by 0.1 eV, or by 0.3 for an early metal's d and 0.7 for a metal's p."}, "notes": ["Our DFT code projects the states on free atoms' orbitals, made orthogonal by Löwdin's method, and our own script averages over energy, so counts and shares are approximate.", "A shell's centre is the mean energy of the middle 80% of its filled states, over all its element's atoms, and its marks are the means around their 10% and 90% points. Its count includes its share of the bonds, so a formally empty shell has one too.", "Energies are from the valence-band top, and states are counted down to −12 eV, or −17 for La 5d and Al 3p. A shell may have gaps between its marks, so its centre is a mean and needn't be a level. Weight in a distant band can pull a mark far out, and the centre too.", "The shares of the highest filled and the lowest empty state are means over any states that are degenerate with them. Those within 0.3 eV can differ, since a flatter band nearby can outweigh that state.", "The rest of the states lies in shells that aren't named, such as most elements' outer s, or in no orbital, as between the atoms. Most metals' empty p shells aren't projected on, so their neighbours' counts and shares take in part of that weight.", "The d shell of La is wide enough to take in part of the neighbours' states, so its weight in the filled states can be too high.", "The f shell of La is empty in the free atom, so its count is mixed in from other states, and its weight in the filled states depends much on the projection.", "r²SCAN puts the empty f levels of La too low, so their share of the lowest empty states can be too high.", "The remaining notes are on the crystal's structure and ground state.", "The gap in r²SCAN is typically 20 to 30% too narrow, by our tests."], "values": {"filled_shells": {"La 5d": {"electrons_per_atom": 1.8, "centre_eV": -2.52, "lower_mark_eV": -5.3, "upper_mark_eV": -0.6}, "La 4f": {"electrons_per_atom": 0.2, "centre_eV": -1.13, "lower_mark_eV": -2.9, "upper_mark_eV": -0.3}, "Al 3p": {"electrons_per_atom": 1.8, "centre_eV": -3.1, "lower_mark_eV": -6.0, "upper_mark_eV": -1.7}, "H 1s": {"electrons_per_atom": 1.2, "centre_eV": -2.44, "lower_mark_eV": -5.7, "upper_mark_eV": -0.5}}, "shares_within_0.3_eV_of_the_valence_band_top_percent": {"H 1s": 80, "La 5d": 8, "La 4f": 7, "Al 3p": 1, "the rest": 4}, "shares_within_0.3_eV_of_the_conduction_band_bottom_percent": {"La 5d": 80, "La 4f": 8, "H 1s": 1, "Al 3p": 1, "the rest": 11}, "shares_of_the_highest_filled_state_percent": {"H 1s": 86, "La 4f": 10, "the rest": 5}, "shares_of_the_lowest_empty_state_percent": {"La 5d": 71, "H 1s": 2, "the rest": 27}}, "structure": {"cell": {"a": 6.522, "c": 6.298}, "sites": [["La", "3a", 0, 0, 0], ["Al", "3b", 0, 0, 0.5], ["H", "18h", 0.1175, 0.8825, 0.6741]], "relaxed_in": "r²SCAN", "starting_structure": "a calculated one from the Materials Project"}, "ground_state": {"method": "r²SCAN", "program": "our DFT code", "energy_above_hull_meV_per_atom": 0, "magnetic_order": "none"}, "run_times": {"this_property": ["Our DFT code, r²SCAN single point with density of states (8 atoms, 6×6×6 k-mesh, 13×13×13 k-mesh for the density of states): 7 s on 4 vCPUs (AMD EPYC)."]}}